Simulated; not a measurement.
{"formula": "As2Se3", "space_group": "C2/m", "property": "self-trapping of a carrier as a small polaron", "of": {"carrier": "hole"}, "method": {"name": "r²SCAN+rVV10 supercell at one k-point, searched from several distortions in PBEsol, with the carrier's self-interaction avoided by taking its energy from an orbital of the distorted, neutral cell and its forces from a run with a twentieth of it", "program": "VASP 6.6.1, with our DFT code for the permittivities", "known_error": "In 34 cases in oxides and halides, of which only three were free holes, it agreed with measurement on whether a carrier traps itself."}, "notes": ["Only a few of the crystal's bonds and sites were distorted, so a trap elsewhere isn't ruled out.", "The remaining notes are on the crystal's structure and ground state.", "The measured crystal that matches it was made under high pressure, and may be only metastable at normal pressure.", "A real form can lie above another if it is made at high pressure or temperature. DFT can also misrank two forms, as r²SCAN puts rutile above anatase, and hcp Co above bcc."], "caution": "The crystal's structure or ground state is in some doubt; see the notes after the results.", "values": {"trapping_energy_eV": 0.0}, "structure": {"cell": {"a": 13.679, "b": 3.734, "c": 9.503, "beta": 94.74}, "sites": [["As", "4i", 0.1154, 0, 0.4328], ["As", "4i", 0.2955, 0, 0.8623], ["Se", "4i", 0.1309, 0, 0.9661], ["Se", "4i", 0.2728, 0, 0.3346], ["Se", "4i", 0.4665, 0, 0.7111]], "relaxed_in": "r²SCAN+rVV10", "starting_structure": "a measured one from the Crystallography Open Database"}, "ground_state": {"method": "r²SCAN+rVV10", "program": "our DFT code", "energy_above_hull_meV_per_atom": 14, "magnetic_order": "none"}, "notes_on_the_results": {"notes": ["The supercell has 50 atoms, and its images lie 9.5 Å apart. In that cell, at one mean-value k-point, away from Γ, VASP relaxed six starting distortions with PBEsol, in which none bound the hole, and then the likeliest of them with r²SCAN+rVV10. In r²SCAN+rVV10, at that k-point, the undistorted cell's highest filled orbital is 80% on Se and 20% on As, counting only what lies within spheres about the atoms.", "No self-trapped hole was found. From the likeliest starting structure it spread too far to count as localised in both functionals, even when the forces that it exerts on the atoms were artificially increased. So the trapping energy is given as 0. A large polaron, wider than the cell, isn't ruled out.", "A starting distortion around a single atom was calculated for Se and As. A lower state may have been missed, since the starting structures covered two of the three sites of Se.", "The remaining notes are on the crystal's structure and ground state.", "The crystal lies 14 meV per atom above another structure of this formula, a measured one (COD 9011471) in space group P2_1/c, whose strongest bonds, judged by their lengths, form layers.", "At its size, the gap in r²SCAN+rVV10 is typically 20 to 40% too narrow, by our tests, and can be under half the real one."]}, "run_times": {"this_property": ["Our DFT code, r²SCAN single point, 2 runs (10 atoms): 6 s (40 k-points) and 14 s (160 k-points) on 4 vCPUs (AMD EPYC).", "Our DFT code, r²SCAN single point with band energies, 2 runs (10 atoms, 108 k-points): 7 s (bands at 67 k-points) and 11 s (bands at 157 k-points) on 16 vCPUs (AMD EPYC).", "Our DFT code, r²SCAN single point with band energies, 4 runs (10 atoms, 108 k-points): from 9 s (bands at 10 k-points) to 18 s (bands at 55 k-points) on 4 vCPUs (AMD EPYC), summing to 53 s.", "Our DFT code, r²SCAN DFPT Γ-point phonons, permittivity and Born charges with their ground state (10 atoms, 108 k-points, 450-point k-mesh for the density and further k-points of its own for the field's response): 3.0 min on 16 vCPUs (AMD EPYC)."]}}